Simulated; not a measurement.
{"material": "Cu(001) on Ni₂Si(210) (Co₂Si structure)", "family": "metal films on silicides and a germanide", "design": {"metal": "Cu(001)", "substrate": "Ni2Si(210)"}, "interface": "Cu(001) on Ni₂Si(210) (Co₂Si structure)", "metal_structure": "fcc", "model": "A clean film on a clean face, at 0 K. It is strained to a common cell with at least six of its atoms to a layer, and never to a smaller one or a multiple of that, even where the two lattices match, so it usually meets the face at many different sites. The work of adhesion is the work to part them, or twice the metal's surface energy if that is less. The contact angle follows from it by the Young–Dupré equation.", "method": "r²SCAN+rVV10 with PAW at 450 eV, in the DFT code. The learned potential PET-MAD searched for the face's reconstruction and the film's placing, and DFT relaxed the lowest that it found, with the ceramic's lower half held and the film's outer layers rigid. There is no dipole correction. Each material's crystal and surface energy, and an insulator's band edges, were calculated once beforehand, and aren't among this design's timed runs.", "check_against_measurements": {"summary": "No measurement of wetting was found for these crystals, so the values are unchecked. On insulating oxides and halides, the same method's changes were 0.73 J/m² off, against 0.84 for predicting none.", "properties": {}}, "work_of_adhesion_J_per_m2": 3.38, "work_to_part_J_per_m2": 3.38, "work_to_part_before_sides_relax_J_per_m2": 3.64, "work_to_part_by_PET_MAD_J_per_m2": 2.78, "given_back_as_sides_relax_J_per_m2": {"film": 0.12, "ceramic": 0.14}, "contact_angle_degrees": 48, "metal_surface_energy_J_per_m2": 2.02, "ceramic_surface_energy_mean_of_both_faces_J_per_m2": 2.19, "first_layer_above_highest_ceramic_atom_angstrom": 1.6, "first_layer_to_nearest_ceramic_atom": {"Cu–Si": {"least_angstrom": 2.23, "mean_angstrom": 2.6, "film_atoms": 20, "film_atoms_near_the_least": 13, "near_means_within_angstrom": 0.35}, "Cu–Ni": {"least_angstrom": 2.32, "mean_angstrom": 2.47, "film_atoms": 20, "film_atoms_near_the_least": 19, "near_means_within_angstrom": 0.35}}, "in_the_top_angstrom_of_a_cell_of_the_bare_face": "4 Si and 8 Ni", "area_angstrom2": 124.1, "film_principal_strains": [-0.0038, -0.0176], "angle_as_laid_between_film_shortest_in_plane_bond_and_face_shortest_repeat_degrees": 45.4, "k_mesh": [4, 2, 1], "crystals": ["Ni₂Si is indexed in Pnma, with a = 4.908 Å, b = 3.693 Å, c = 6.997 Å, as DFT relaxed it. It started from the Crystallography Open Database's entry 2310985, which PET-MAD relaxed first."], "structure_relaxed_by_PET_MAD": {"cell_angstrom": [[0.0, 6.997, 0.0], [-17.737, 0.0, 0.0], [0.0, 0.0, 27.177]], "elements": ["Si", "Si", "Si", "Si", "Ni", "Ni", "Ni", "Ni", "Ni", "Ni", "Ni", "Ni", "Ni", "Ni", "Ni", "Ni", "Ni", "Ni", "Ni", "Ni", "Si", "Si", "Si", "Si", "Si", "Si", "Si", "Si", "Ni", "Ni", "Ni", "Ni", "Ni", "Ni", "Ni", "Ni", "Ni", "Ni", "Ni", "Ni", "Ni", "Ni", "Ni", "Ni", "Si", "Si", "Si", "Si", "Si", "Si", "Si", "Si", "Ni", "Ni", "Ni", "Ni", "Ni", "Ni", "Ni", "Ni", "Ni", "Ni", "Ni", "Ni", "Ni", "Ni", "Ni", "Ni", "Si", "Si", "Si", "Si", "Si", "Si", "Si", "Si", "Ni", "Ni", "Ni", "Ni", "Ni", "Ni", "Ni", "Ni", "Ni", "Ni", "Ni", "Ni", "Ni", "Ni", "Ni", "Ni", "Si", "Si", "Si", "Si", "Si", "Si", "Si", "Si", "Ni", "Ni", "Ni", "Ni", "Ni", "Ni", "Ni", "Ni", "Ni", "Ni", "Ni", "Ni", "Ni", "Ni", "Ni", "Ni", "Si", "Si", "Si", "Si", "Cu", "Cu", "Cu", "Cu", "Cu", "Cu", "Cu", "Cu", "Cu", "Cu", "Cu", "Cu", "Cu", "Cu", "Cu", "Cu", "Cu", "Cu", "Cu", "Cu", "Cu", "Cu", "Cu", "Cu", "Cu", "Cu", "Cu", "Cu", "Cu", "Cu", "Cu", "Cu", "Cu", "Cu", "Cu", "Cu", "Cu", "Cu", "Cu", "Cu", "Cu", "Cu", "Cu", "Cu", "Cu", "Cu", "Cu", "Cu", "Cu", "Cu", "Cu", "Cu", "Cu", "Cu", "Cu", "Cu", "Cu", "Cu", "Cu", "Cu", "Cu", "Cu", "Cu", "Cu", "Cu", "Cu", "Cu", "Cu", "Cu", "Cu", "Cu", "Cu", "Cu", "Cu", "Cu", "Cu", "Cu", "Cu", "Cu", "Cu"], "positions_angstrom": [[-1.596, 4.337, 5.5], [-10.465, 4.337, 5.5], [-6.028, 6.163, 5.505], [-14.896, 6.163, 5.505], [-3.772, 5.594, 5.677], [-12.64, 5.594, 5.677], [-8.207, 4.902, 5.678], [-17.076, 4.902, 5.678], [-5.788, 3.937, 5.796], [-14.657, 3.937, 5.796], [-1.353, 6.564, 5.795], [-10.222, 6.564, 5.795], [-3.391, 3.1, 6.119], [-12.26, 3.1, 6.119], [-7.825, 0.4, 6.119], [-16.694, 0.4, 6.119], [-5.504, 1.392, 6.186], [-14.372, 1.392, 6.186], [-1.068, 2.112, 6.185], [-9.936, 2.112, 6.185], [-3.207, 0.841, 6.126], [-12.076, 0.841, 6.126], [-7.64, 2.659, 6.125], [-16.509, 2.659, 6.125], [-4.586, 4.32, 7.607], [-13.454, 4.32, 7.607], [-0.152, 6.175, 7.606], [-9.021, 6.175, 7.606], [-2.364, 4.958, 7.647], [-11.232, 4.958, 7.647], [-6.799, 5.538, 7.648], [-15.668, 5.538, 7.648], [-0.03, 3.887, 7.784], [-8.898, 3.887, 7.784], [-4.464, 6.609, 7.783], [-13.333, 6.609, 7.783], [-6.468, 3.054, 8.124], [-15.336, 3.054, 8.124], [-2.033, 0.445, 8.124], [-10.902, 0.445, 8.124], [-8.604, 1.446, 8.273], [-17.473, 1.446, 8.273], [-4.169, 2.053, 8.274], [-13.038, 2.053, 8.274], [-6.369, 0.784, 8.234], [-15.237, 0.784, 8.234], [-1.935, 2.716, 8.233], [-10.803, 2.716, 8.233], [-7.666, 4.295, 9.642], [-16.535, 4.295, 9.642], [-3.232, 6.2, 9.642], [-12.101, 6.2, 9.642], [-5.446, 4.945, 9.647], [-14.315, 4.945, 9.647], [-1.012, 5.55, 9.647], [-9.88, 5.55, 9.647], [-3.131, 3.918, 9.795], [-12.0, 3.918, 9.795], [-7.565, 6.577, 9.795], [-16.434, 6.577, 9.795], [-0.695, 3.086, 10.15], [-9.564, 3.071, 10.186], [-5.136, 0.41, 10.156], [-13.984, 0.418, 10.169], [-2.826, 1.457, 10.302], [-11.681, 1.469, 10.306], [-7.269, 2.036, 10.314], [-16.139, 2.027, 10.302], [-0.602, 0.78, 10.304], [-9.475, 0.786, 10.286], [-5.051, 2.712, 10.28], [-13.93, 2.718, 10.265], [-6.306, 6.181, 11.798], [-15.176, 6.259, 11.738], [-1.875, 4.318, 11.727], [-10.77, 4.232, 11.758], [-4.079, 5.552, 11.66], [-12.969, 5.483, 11.74], [-8.539, 4.876, 11.76], [-17.382, 5.063, 11.609], [-6.23, 3.916, 11.872], [-15.112, 3.962, 11.805], [-1.733, 6.578, 11.914], [-10.705, 6.532, 11.776], [-3.786, 3.133, 12.175], [-12.693, 3.039, 12.146], [-8.229, 0.33, 12.151], [-17.101, 0.474, 12.268], [-1.469, 2.054, 12.284], [-10.357, 1.986, 12.393], [-5.87, 1.459, 12.274], [-14.822, 1.509, 12.327], [-3.627, 0.808, 12.365], [-12.643, 0.764, 12.303], [-8.148, 2.623, 12.384], [-17.021, 2.799, 12.299], [-0.522, 6.364, 14.018], [-9.571, 5.936, 13.688], [-5.034, 4.312, 13.897], [-13.912, 4.288, 13.779], [-7.23, 5.552, 13.978], [-16.119, 5.526, 13.692], [-2.8, 5.117, 13.778], [-11.632, 4.625, 13.884], [-0.494, 4.133, 13.724], [-9.222, 3.744, 14.13], [-4.805, 6.561, 13.85], [-13.84, 6.538, 13.914], [-6.849, 2.968, 14.193], [-15.812, 3.138, 14.191], [-2.378, 0.596, 14.278], [-11.451, 0.193, 14.109], [-4.463, 2.064, 14.286], [-13.452, 2.04, 14.297], [-0.151, 1.754, 14.378], [-8.941, 1.022, 14.363], [-2.34, 2.942, 14.24], [-11.02, 2.373, 14.574], [-6.594, 0.764, 14.322], [-15.762, 0.76, 14.361], [-17.849, 3.882, 16.12], [-17.9, 7.304, 16.294], [-19.702, 5.662, 16.068], [-21.502, 3.878, 16.047], [-19.657, 9.079, 16.325], [-21.568, 7.435, 16.195], [-23.31, 5.707, 16.07], [-25.073, 4.056, 16.243], [-23.413, 9.172, 16.318], [-25.163, 7.417, 16.391], [-26.829, 5.703, 16.04], [-28.58, 4.03, 16.24], [-26.774, 9.339, 16.324], [-28.452, 7.504, 16.335], [-30.3, 5.768, 16.031], [-32.041, 3.861, 16.148], [-30.238, 9.179, 16.432], [-32.026, 7.488, 16.223], [-16.036, 5.655, 16.126], [-16.166, 9.106, 16.32], [-16.124, 3.949, 18.026], [-16.135, 7.38, 18.081], [-17.918, 5.615, 18.032], [-19.708, 3.942, 18.0], [-17.918, 9.181, 18.084], [-19.712, 7.364, 18.065], [-21.483, 5.652, 17.964], [-23.238, 3.965, 18.026], [-21.489, 9.184, 18.037], [-23.251, 7.409, 18.07], [-25.013, 5.681, 18.09], [-26.802, 4.02, 18.083], [-25.046, 9.227, 18.121], [-26.808, 7.429, 18.129], [-28.571, 5.706, 18.046], [-30.342, 3.996, 18.059], [-28.532, 9.231, 18.145], [-30.328, 7.398, 18.087], [-32.09, 5.677, 18.009], [-32.109, 9.188, 18.083], [-17.922, 3.939, 19.897], [-17.922, 7.437, 19.897], [-19.696, 5.688, 19.897], [-21.47, 3.939, 19.897], [-19.696, 9.186, 19.897], [-21.47, 7.437, 19.897], [-23.243, 5.688, 19.897], [-25.017, 3.939, 19.897], [-23.243, 9.186, 19.897], [-25.017, 7.437, 19.897], [-26.791, 5.688, 19.897], [-28.565, 3.939, 19.897], [-26.791, 9.186, 19.897], [-28.565, 7.437, 19.897], [-30.338, 5.688, 19.897], [-32.112, 3.939, 19.897], [-30.338, 9.186, 19.897], [-32.112, 7.437, 19.897], [-16.149, 5.688, 19.897], [-16.149, 9.186, 19.897], [-16.149, 3.939, 21.677], [-16.149, 7.437, 21.677], [-17.922, 5.688, 21.677], [-19.696, 3.939, 21.677], [-17.922, 9.186, 21.677], [-19.696, 7.437, 21.677], [-21.47, 5.688, 21.677], [-23.243, 3.939, 21.677], [-21.47, 9.186, 21.677], [-23.243, 7.437, 21.677], [-25.017, 5.688, 21.677], [-26.791, 3.939, 21.677], [-25.017, 9.186, 21.677], [-26.791, 7.437, 21.677], [-28.564, 5.688, 21.677], [-30.338, 3.939, 21.677], [-28.564, 9.186, 21.677], [-30.338, 7.437, 21.677], [-32.112, 5.688, 21.677], [-32.112, 9.186, 21.677]]}, "structure_relaxed_by_DFT": {"cell_angstrom": [[0.0, 6.997, 0.0], [-17.737, 0.0, 0.0], [0.0, 0.0, 27.177]], "elements": ["Si", "Si", "Si", "Si", "Ni", "Ni", "Ni", "Ni", "Ni", "Ni", "Ni", "Ni", "Ni", "Ni", "Ni", "Ni", "Ni", "Ni", "Ni", "Ni", "Si", "Si", "Si", "Si", "Si", "Si", "Si", "Si", "Ni", "Ni", "Ni", "Ni", "Ni", "Ni", "Ni", "Ni", "Ni", "Ni", "Ni", "Ni", "Ni", "Ni", "Ni", "Ni", "Si", "Si", "Si", "Si", "Si", "Si", "Si", "Si", "Ni", "Ni", "Ni", "Ni", "Ni", "Ni", "Ni", "Ni", "Ni", "Ni", "Ni", "Ni", "Ni", "Ni", "Ni", "Ni", "Si", "Si", "Si", "Si", "Si", "Si", "Si", "Si", "Ni", "Ni", "Ni", "Ni", "Ni", "Ni", "Ni", "Ni", "Ni", "Ni", "Ni", "Ni", "Ni", "Ni", "Ni", "Ni", "Si", "Si", "Si", "Si", "Si", "Si", "Si", "Si", "Ni", "Ni", "Ni", "Ni", "Ni", "Ni", "Ni", "Ni", "Ni", "Ni", "Ni", "Ni", "Ni", "Ni", "Ni", "Ni", "Si", "Si", "Si", "Si", "Cu", "Cu", "Cu", "Cu", "Cu", "Cu", "Cu", "Cu", "Cu", "Cu", "Cu", "Cu", "Cu", "Cu", "Cu", "Cu", "Cu", "Cu", "Cu", "Cu", "Cu", "Cu", "Cu", "Cu", "Cu", "Cu", "Cu", "Cu", "Cu", "Cu", "Cu", "Cu", "Cu", "Cu", "Cu", "Cu", "Cu", "Cu", "Cu", "Cu", "Cu", "Cu", "Cu", "Cu", "Cu", "Cu", "Cu", "Cu", "Cu", "Cu", "Cu", "Cu", "Cu", "Cu", "Cu", "Cu", "Cu", "Cu", "Cu", "Cu", "Cu", "Cu", "Cu", "Cu", "Cu", "Cu", "Cu", "Cu", "Cu", "Cu", "Cu", "Cu", "Cu", "Cu", "Cu", "Cu", "Cu", "Cu", "Cu", "Cu"], "positions_angstrom": [[-1.596, 4.337, 5.5], [-10.465, 4.337, 5.5], [-6.028, 6.163, 5.505], [-14.896, 6.163, 5.505], [-3.772, 5.594, 5.677], [-12.64, 5.594, 5.677], [-8.207, 4.902, 5.678], [-17.076, 4.902, 5.678], [-5.788, 3.937, 5.796], [-14.657, 3.937, 5.796], [-1.353, 6.564, 5.795], [-10.222, 6.564, 5.795], [-3.391, 3.1, 6.119], [-12.26, 3.1, 6.119], [-7.825, 0.4, 6.119], [-16.694, 0.4, 6.119], [-5.504, 1.392, 6.186], [-14.372, 1.392, 6.186], [-1.068, 2.112, 6.185], [-9.936, 2.112, 6.185], [-3.207, 0.841, 6.126], [-12.076, 0.841, 6.126], [-7.64, 2.659, 6.125], [-16.509, 2.659, 6.125], [-4.586, 4.32, 7.607], [-13.454, 4.32, 7.607], [-0.152, 6.175, 7.606], [-9.021, 6.175, 7.606], [-2.364, 4.958, 7.647], [-11.232, 4.958, 7.647], [-6.799, 5.538, 7.648], [-15.668, 5.538, 7.648], [-0.03, 3.887, 7.784], [-8.898, 3.887, 7.784], [-4.464, 6.609, 7.783], [-13.333, 6.609, 7.783], [-6.468, 3.054, 8.124], [-15.336, 3.054, 8.124], [-2.033, 0.445, 8.124], [-10.902, 0.445, 8.124], [-8.604, 1.446, 8.273], [-17.473, 1.446, 8.273], [-4.169, 2.053, 8.274], [-13.038, 2.053, 8.274], [-6.369, 0.784, 8.234], [-15.237, 0.784, 8.234], [-1.935, 2.716, 8.233], [-10.803, 2.716, 8.233], [-7.666, 4.295, 9.642], [-16.535, 4.295, 9.642], [-3.232, 6.2, 9.642], [-12.101, 6.2, 9.642], [-5.446, 4.945, 9.647], [-14.315, 4.945, 9.647], [-1.012, 5.55, 9.647], [-9.88, 5.55, 9.647], [-3.131, 3.918, 9.795], [-12.0, 3.918, 9.795], [-7.565, 6.577, 9.795], [-16.434, 6.577, 9.795], [-0.69, 3.08, 10.132], [-9.564, 3.066, 10.17], [-5.131, 0.42, 10.139], [-13.978, 0.424, 10.158], [-2.808, 1.434, 10.304], [-11.661, 1.451, 10.3], [-7.247, 2.06, 10.314], [-16.122, 2.046, 10.302], [-0.572, 0.788, 10.332], [-9.441, 0.801, 10.303], [-5.011, 2.703, 10.315], [-13.91, 2.708, 10.272], [-6.302, 6.165, 11.754], [-15.173, 6.234, 11.704], [-1.865, 4.333, 11.701], [-10.775, 4.263, 11.719], [-4.061, 5.589, 11.657], [-12.945, 5.523, 11.741], [-8.524, 4.829, 11.76], [-17.36, 5.018, 11.604], [-6.203, 3.911, 11.876], [-15.085, 3.947, 11.805], [-1.711, 6.577, 11.923], [-10.673, 6.559, 11.768], [-3.757, 3.157, 12.18], [-12.676, 3.049, 12.113], [-8.202, 0.314, 12.135], [-17.075, 0.446, 12.262], [-1.434, 2.084, 12.274], [-10.328, 2.04, 12.395], [-5.834, 1.424, 12.28], [-14.788, 1.469, 12.326], [-3.577, 0.84, 12.392], [-12.579, 0.795, 12.333], [-8.089, 2.586, 12.416], [-16.966, 2.76, 12.33], [-0.496, 6.349, 14.002], [-9.535, 5.911, 13.65], [-5.014, 4.338, 13.873], [-13.882, 4.304, 13.756], [-7.203, 5.586, 13.941], [-16.08, 5.531, 13.674], [-2.774, 5.08, 13.757], [-11.593, 4.56, 13.872], [-0.455, 4.121, 13.708], [-9.178, 3.725, 14.119], [-4.764, 6.573, 13.847], [-13.814, 6.565, 13.897], [-6.797, 2.985, 14.187], [-15.76, 3.132, 14.189], [-2.342, 0.577, 14.281], [-11.409, 0.132, 14.103], [-4.418, 2.094, 14.281], [-13.371, 2.07, 14.262], [-0.117, 1.734, 14.348], [-8.901, 1.005, 14.33], [-2.28, 2.924, 14.25], [-10.965, 2.322, 14.59], [-6.536, 0.781, 14.351], [-15.741, 0.758, 14.362], [-17.87, 3.867, 16.091], [-17.912, 7.313, 16.264], [-19.703, 5.665, 16.044], [-21.49, 3.888, 16.022], [-19.673, 9.063, 16.312], [-21.58, 7.428, 16.163], [-23.314, 5.687, 16.037], [-25.104, 4.059, 16.193], [-23.407, 9.178, 16.299], [-25.168, 7.405, 16.361], [-26.852, 5.712, 15.998], [-28.578, 4.019, 16.216], [-26.78, 9.323, 16.292], [-28.472, 7.511, 16.322], [-30.302, 5.754, 15.983], [-32.053, 3.88, 16.125], [-30.252, 9.195, 16.413], [-32.018, 7.488, 16.19], [-16.067, 5.674, 16.105], [-16.168, 9.108, 16.295], [-16.136, 3.949, 17.986], [-16.139, 7.381, 18.038], [-17.926, 5.616, 17.991], [-19.712, 3.939, 17.961], [-17.925, 9.176, 18.048], [-19.723, 7.358, 18.029], [-21.49, 5.654, 17.929], [-23.25, 3.967, 17.983], [-21.498, 9.185, 18.002], [-23.26, 7.401, 18.029], [-25.024, 5.673, 18.042], [-26.808, 4.016, 18.038], [-25.051, 9.224, 18.078], [-26.815, 7.423, 18.085], [-28.58, 5.703, 18.007], [-30.348, 4.003, 18.022], [-28.539, 9.233, 18.108], [-30.334, 7.397, 18.049], [-32.096, 5.68, 17.964], [-32.118, 9.189, 18.042], [-17.93, 3.936, 19.84], [-17.93, 7.435, 19.84], [-19.704, 5.686, 19.84], [-21.477, 3.936, 19.84], [-19.704, 9.184, 19.84], [-21.477, 7.435, 19.84], [-23.251, 5.686, 19.84], [-25.025, 3.936, 19.84], [-23.251, 9.184, 19.84], [-25.025, 7.435, 19.84], [-26.799, 5.686, 19.84], [-28.572, 3.936, 19.84], [-26.799, 9.184, 19.84], [-28.572, 7.435, 19.84], [-30.346, 5.686, 19.84], [-32.12, 3.936, 19.84], [-30.346, 9.184, 19.84], [-32.12, 7.435, 19.84], [-16.156, 5.686, 19.84], [-16.156, 9.184, 19.84], [-16.156, 3.936, 21.621], [-16.156, 7.435, 21.621], [-17.93, 5.686, 21.621], [-19.704, 3.936, 21.621], [-17.93, 9.184, 21.621], [-19.704, 7.435, 21.621], [-21.477, 5.686, 21.621], [-23.251, 3.936, 21.621], [-21.477, 9.184, 21.621], [-23.251, 7.435, 21.621], [-25.025, 5.686, 21.621], [-26.798, 3.936, 21.621], [-25.025, 9.184, 21.621], [-26.798, 7.435, 21.621], [-28.572, 5.686, 21.621], [-30.346, 3.936, 21.621], [-28.572, 9.184, 21.621], [-30.346, 7.435, 21.621], [-32.12, 5.686, 21.621], [-32.12, 9.184, 21.621]]}, "run_times": ["search of a film's placings with PET-MAD (200 atoms): 108 s on 16 vCPUs (Intel Xeon).", "r²SCAN+rVV10 relaxation of a slab, 5 runs (80 to 200 atoms): 87 to 2,115 s each on 16 vCPUs (AMD EPYC)."]}